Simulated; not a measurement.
{"formula": "RbB5O6(OH)4·2H2O", "space_group": "Aea2", "property": "Raman spectrum", "method": {"name": "harmonic modes at Γ, from force constants by displacements in r²SCAN+rVV10, and Born charges and Raman tensors by perturbation theory in r²SCAN, with Placzek's formula for a powder's areas at 532 nm and 300 K, off resonance", "program": "The DFT code, with our own scripts for the modes, their symmetries and their areas", "known_error": "In our tests on 40 insulators, half of 110 measured Raman lines were met within 1.4%, and nine in ten within 7%; the line of largest area was the one that is measured strongest in 8 of 10 crystals (whose spectra we took from memory), and no efficiency was set against a measured one."}, "notes": ["Strongest means of largest area. Widths aren't calculated, and a narrow line may stand taller.", "Only a few kinds of bond are examined in naming a mode's motion, so it may also stretch others.", "Stability away from Γ wasn't calculated.", "The remaining notes are on the crystal's structure and ground state.", "The gap in r²SCAN+rVV10 is typically 20 to 30% too narrow, by our tests."], "structure": {"cell": {"a": 11.217, "b": 10.896, "c": 9.091}, "sites": [["Rb", "4a", 0, 0, -0.0015], ["H", "8b", -0.0052, 0.2405, 0.2633], ["H", "8b", 0.016, 0.1454, 0.6573], ["H", "8b", 0.1689, 0.3282, 0.2289], ["H", "8b", 0.2566, 0.1843, 0.1458], ["B", "4a", 0, 0, 0.4051], ["B", "8b", 0.1866, 0.4048, 0.8112], ["B", "8b", 0.2014, 0.0543, 0.5013], ["O", "8b", 0.0233, 0.3241, 0.2464], ["O", "8b", 0.0657, 0.4134, 0.8104], ["O", "8b", 0.0813, 0.0707, 0.5002], ["O", "8b", 0.223, 0.1139, 0.0933], ["O", "8b", 0.2425, 0.3262, 0.7174], ["O", "8b", 0.2445, 0.4727, 0.4062]], "relaxed_in": "r²SCAN+rVV10", "starting_structure": "a measured one from the Crystallography Open Database"}, "values": {"lines_allowed_by_symmetry": 153, "strongest_line_cm-1": 3048, "strongest_line_percent_of_area": 19, "strongest_line_efficiency_1e-9_per_cm_per_sr": 35, "total_efficiency_1e-9_per_cm_per_sr": 180, "lines": [{"frequency_cm-1": 31, "symmetry": "B1", "area_percent_of_strongest": null, "kinetic_energy_and_motion": "Rb 63%, O 29%"}, {"frequency_cm-1": 44, "symmetry": "B2", "area_percent_of_strongest": null, "kinetic_energy_and_motion": "Rb 51%, O 38%"}, {"frequency_cm-1": 46, "symmetry": "A2", "area_percent_of_strongest": null, "kinetic_energy_and_motion": "O 52%, Rb 35%"}, {"frequency_cm-1": 50, "symmetry": "B1", "area_percent_of_strongest": null, "kinetic_energy_and_motion": "O 59%, Rb 20%, B 19%; shifts H₄B₅O₁₀ groups"}, {"frequency_cm-1": 60, "symmetry": "B2", "area_percent_of_strongest": "<1", "kinetic_energy_and_motion": "O 53%, Rb 33%"}, {"frequency_cm-1": 61, "symmetry": "A1", "area_percent_of_strongest": "<1", "kinetic_energy_and_motion": "O 73%"}, {"frequency_cm-1": 67, "symmetry": "A2", "area_percent_of_strongest": 11, "kinetic_energy_and_motion": "O 57%, Rb 28%"}, {"frequency_cm-1": 75, "symmetry": "B2", "area_percent_of_strongest": "<1", "kinetic_energy_and_motion": "O 64%, Rb 22%"}, {"frequency_cm-1": 86, "symmetry": "B1", "area_percent_of_strongest": 11, "kinetic_energy_and_motion": "O 82%; turns H₄B₅O₁₀ groups"}, {"frequency_cm-1": 88, "symmetry": "A1", "area_percent_of_strongest": 5, "kinetic_energy_and_motion": "O 49%, Rb 42%"}, {"frequency_cm-1": 90, "symmetry": "B2", "area_percent_of_strongest": 7, "kinetic_energy_and_motion": "O 81%; turns H₄B₅O₁₀ groups"}, {"frequency_cm-1": 91, "symmetry": "A2", "area_percent_of_strongest": 15, "kinetic_energy_and_motion": "O 71%"}, {"frequency_cm-1": 94, "symmetry": "B1", "area_percent_of_strongest": 1, "kinetic_energy_and_motion": "O 74%, Rb 16%"}, {"frequency_cm-1": 101, "symmetry": "A1", "area_percent_of_strongest": 2, "kinetic_energy_and_motion": "O 71%, Rb 16%"}, {"frequency_cm-1": 106, "symmetry": "A2", "area_percent_of_strongest": "<1", "kinetic_energy_and_motion": "O 80%; bends H₄B₅O₁₀ groups"}, {"frequency_cm-1": 110, "symmetry": "B2", "area_percent_of_strongest": "<1", "kinetic_energy_and_motion": "O 73%, Rb 16%"}, {"frequency_cm-1": 112, "symmetry": "B1", "area_percent_of_strongest": 6, "kinetic_energy_and_motion": "O 76%"}, {"frequency_cm-1": 122, "symmetry": "A2", "area_percent_of_strongest": 2, "kinetic_energy_and_motion": "O 80%; bends H₄B₅O₁₀ groups"}, {"frequency_cm-1": 122, "symmetry": "A1", "area_percent_of_strongest": 20, "kinetic_energy_and_motion": "O 88%; bends H₄B₅O₁₀ groups"}, {"frequency_cm-1": 131, "symmetry": "B1", "area_percent_of_strongest": "<1", "kinetic_energy_and_motion": "Rb 53%, O 40%"}, {"frequency_cm-1": 133, "symmetry": "A2", "area_percent_of_strongest": "<1", "kinetic_energy_and_motion": "O 89%; bends H₄B₅O₁₀ groups"}, {"frequency_cm-1": 136, "symmetry": "B1", "area_percent_of_strongest": "<1", "kinetic_energy_and_motion": "O 88%; bends H₄B₅O₁₀ groups"}, {"frequency_cm-1": 138, "symmetry": "B2", "area_percent_of_strongest": 1, "kinetic_energy_and_motion": "Rb 45%, O 44%"}, {"frequency_cm-1": 139, "symmetry": "B1", "area_percent_of_strongest": 3, "kinetic_energy_and_motion": "O 92%; bends H₄B₅O₁₀ groups"}, {"frequency_cm-1": 143, "symmetry": "B2", "area_percent_of_strongest": 1, "kinetic_energy_and_motion": "O 93%; bends H₄B₅O₁₀ groups"}, {"frequency_cm-1": 145, "symmetry": "A1", "area_percent_of_strongest": "<1", "kinetic_energy_and_motion": "O 93%; bends H₄B₅O₁₀ groups"}, {"frequency_cm-1": 155, "symmetry": "A1", "area_percent_of_strongest": 2, "kinetic_energy_and_motion": "O 87%; shifts H₂O groups"}, {"frequency_cm-1": 157, "symmetry": "B2", "area_percent_of_strongest": "<1", "kinetic_energy_and_motion": "O 86%; shifts H₂O groups"}, {"frequency_cm-1": 162, "symmetry": "B2", "area_percent_of_strongest": "<1", "kinetic_energy_and_motion": "O 95%; bends H₄B₅O₁₀ groups"}, {"frequency_cm-1": 167, "symmetry": "B1", "area_percent_of_strongest": "<1", "kinetic_energy_and_motion": "O 88%; shifts H₂O groups"}, {"frequency_cm-1": 173, "symmetry": "A1", "area_percent_of_strongest": "<1", "kinetic_energy_and_motion": "O 88%; shifts H₂O groups"}, {"frequency_cm-1": 174, "symmetry": "A2", "area_percent_of_strongest": 2, "kinetic_energy_and_motion": "O 87%; shifts H₂O groups"}, {"frequency_cm-1": 180, "symmetry": "B2", "area_percent_of_strongest": "<1", "kinetic_energy_and_motion": "O 88%; shifts H₂O groups"}, {"frequency_cm-1": 181, "symmetry": "A2", "area_percent_of_strongest": 1, "kinetic_energy_and_motion": "O 89%; shifts H₂O groups"}, {"frequency_cm-1": 191, "symmetry": "B1", "area_percent_of_strongest": "<1", "kinetic_energy_and_motion": "O 90%"}, {"frequency_cm-1": 216, "symmetry": "A1", "area_percent_of_strongest": 4, "kinetic_energy_and_motion": "O 86%"}, {"frequency_cm-1": 226, "symmetry": "A2", "area_percent_of_strongest": "<1", "kinetic_energy_and_motion": "O 90%; shifts H₂O groups"}, {"frequency_cm-1": 243, "symmetry": "B2", "area_percent_of_strongest": 1, "kinetic_energy_and_motion": "O 88%; shifts H₂O groups"}, {"frequency_cm-1": 248, "symmetry": "B1", "area_percent_of_strongest": "<1", "kinetic_energy_and_motion": "O 87%; shifts H₂O groups"}, {"frequency_cm-1": 287, "symmetry": "A2", "area_percent_of_strongest": "<1", "kinetic_energy_and_motion": "O 80%, B 17%; bends H₄B₅O₁₀ groups"}, {"frequency_cm-1": 316, "symmetry": "A1", "area_percent_of_strongest": 9, "kinetic_energy_and_motion": "O 83%; bends H₄B₅O₁₀ groups"}, {"frequency_cm-1": 355, "symmetry": "A2", "area_percent_of_strongest": "<1", "kinetic_energy_and_motion": "O 90%; bends H₄B₅O₁₀ groups"}, {"frequency_cm-1": 356, "symmetry": "A1", "area_percent_of_strongest": "<1", "kinetic_energy_and_motion": "O 90%; bends H₄B₅O₁₀ groups"}, {"frequency_cm-1": 360, "symmetry": "B2", "area_percent_of_strongest": "<1", "kinetic_energy_and_motion": "O 86%; bends H₄B₅O₁₀ groups"}, {"frequency_cm-1": 369, "symmetry": "A2", "area_percent_of_strongest": "<1", "kinetic_energy_and_motion": "O 87%; bends H₄B₅O₁₀ groups"}, {"frequency_cm-1": 369, "symmetry": "B1", "area_percent_of_strongest": "<1", "kinetic_energy_and_motion": "O 87%; bends H₄B₅O₁₀ groups"}, {"frequency_cm-1": 371, "symmetry": "A1", "area_percent_of_strongest": "<1", "kinetic_energy_and_motion": "O 87%; bends H₄B₅O₁₀ groups"}, {"frequency_cm-1": 376, "symmetry": "B1", "area_percent_of_strongest": "<1", "kinetic_energy_and_motion": "O 87%; bends H₄B₅O₁₀ groups"}, {"frequency_cm-1": 382, "symmetry": "A1", "area_percent_of_strongest": 2, "kinetic_energy_and_motion": "O 88%; bends H₄B₅O₁₀ groups"}, {"frequency_cm-1": 391, "symmetry": "B2", "area_percent_of_strongest": "<1", "kinetic_energy_and_motion": "O 88%; bends H₄B₅O₁₀ groups"}, {"frequency_cm-1": 398, "symmetry": "A2", "area_percent_of_strongest": "<1", "kinetic_energy_and_motion": "O 88%; bends H₄B₅O₁₀ groups"}, {"frequency_cm-1": 460, "symmetry": "A1", "area_percent_of_strongest": "<1", "kinetic_energy_and_motion": "O 80%, B 17%; bends H₄B₅O₁₀ groups"}, {"frequency_cm-1": 460, "symmetry": "B2", "area_percent_of_strongest": "<1", "kinetic_energy_and_motion": "O 81%, B 17%; bends H₄B₅O₁₀ groups"}, {"frequency_cm-1": 460, "symmetry": "B1", "area_percent_of_strongest": 2, "kinetic_energy_and_motion": "O 80%, B 18%; bends H₄B₅O₁₀ groups"}, {"frequency_cm-1": 463, "symmetry": "A2", "area_percent_of_strongest": 2, "kinetic_energy_and_motion": "O 80%, B 18%; bends H₄B₅O₁₀ groups"}, {"frequency_cm-1": 517, "symmetry": "B1", "area_percent_of_strongest": "<1", "kinetic_energy_and_motion": "O 78%, B 18%; bends H₄B₅O₁₀ groups"}, {"frequency_cm-1": 519, "symmetry": "B2", "area_percent_of_strongest": 5, "kinetic_energy_and_motion": "O 78%, B 19%; bends H₄B₅O₁₀ groups"}, {"frequency_cm-1": 565, "symmetry": "A2", "area_percent_of_strongest": "<1", "kinetic_energy_and_motion": "O 75%, B 21%; bends H₄B₅O₁₀ groups"}, {"frequency_cm-1": 567, "symmetry": "A1", "area_percent_of_strongest": 41, "kinetic_energy_and_motion": "O 75%, B 21%; bends H₄B₅O₁₀ groups"}, {"frequency_cm-1": 579, "symmetry": "B2", "area_percent_of_strongest": "<1", "kinetic_energy_and_motion": "H 51%, O 32%, B 17%"}, {"frequency_cm-1": 580, "symmetry": "B1", "area_percent_of_strongest": "<1", "kinetic_energy_and_motion": "H 50%, O 33%, B 18%"}, {"frequency_cm-1": 584, "symmetry": "A2", "area_percent_of_strongest": "<1", "kinetic_energy_and_motion": "O 48%, B 29%, H 23%; bends H₄B₅O₁₀ groups"}, {"frequency_cm-1": 590, "symmetry": "A1", "area_percent_of_strongest": "<1", "kinetic_energy_and_motion": "O 52%, B 31%, H 17%; bends H₄B₅O₁₀ groups"}, {"frequency_cm-1": 608, "symmetry": "B1", "area_percent_of_strongest": "<1", "kinetic_energy_and_motion": "H 57%, O 26%, B 17%"}, {"frequency_cm-1": 609, "symmetry": "B2", "area_percent_of_strongest": "<1", "kinetic_energy_and_motion": "H 57%, O 27%, B 16%; turns H₂O groups"}, {"frequency_cm-1": 628, "symmetry": "A2", "area_percent_of_strongest": "<1", "kinetic_energy_and_motion": "B 47%, H 41%; bends H₄B₅O₁₀ groups"}, {"frequency_cm-1": 632, "symmetry": "A1", "area_percent_of_strongest": "<1", "kinetic_energy_and_motion": "H 74%, B 18%; turns H₂O groups"}, {"frequency_cm-1": 636, "symmetry": "B1", "area_percent_of_strongest": "<1", "kinetic_energy_and_motion": "B 82%; bends H₄B₅O₁₀ groups"}, {"frequency_cm-1": 650, "symmetry": "A2", "area_percent_of_strongest": "<1", "kinetic_energy_and_motion": "H 44%, B 40%, O 16%; bends H₄B₅O₁₀ groups"}, {"frequency_cm-1": 655, "symmetry": "A1", "area_percent_of_strongest": "<1", "kinetic_energy_and_motion": "B 59%, H 27%; bends H₄B₅O₁₀ groups"}, {"frequency_cm-1": 658, "symmetry": "B2", "area_percent_of_strongest": "<1", "kinetic_energy_and_motion": "B 80%, O 15%; bends H₄B₅O₁₀ groups"}, {"frequency_cm-1": 675, "symmetry": "B2", "area_percent_of_strongest": "<1", "kinetic_energy_and_motion": "B 68%, O 25%; bends H₄B₅O₁₀ groups"}, {"frequency_cm-1": 677, "symmetry": "A1", "area_percent_of_strongest": "<1", "kinetic_energy_and_motion": "B 59%, O 23%, H 17%; bends H₄B₅O₁₀ groups"}, {"frequency_cm-1": 689, "symmetry": "B1", "area_percent_of_strongest": 1, "kinetic_energy_and_motion": "B 58%, O 25%, H 18%; bends H₄B₅O₁₀ groups"}, {"frequency_cm-1": 690, "symmetry": "A2", "area_percent_of_strongest": 1, "kinetic_energy_and_motion": "B 57%, O 22%, H 21%; bends H₄B₅O₁₀ groups"}, {"frequency_cm-1": 715, "symmetry": "A2", "area_percent_of_strongest": "<1", "kinetic_energy_and_motion": "H 82%; turns H₂O groups"}, {"frequency_cm-1": 717, "symmetry": "A1", "area_percent_of_strongest": "<1", "kinetic_energy_and_motion": "H 68%, B 18%; turns H₂O groups"}, {"frequency_cm-1": 719, "symmetry": "B1", "area_percent_of_strongest": "<1", "kinetic_energy_and_motion": "H 80%; turns H₂O groups"}, {"frequency_cm-1": 727, "symmetry": "B2", "area_percent_of_strongest": "<1", "kinetic_energy_and_motion": "H 86%; turns H₂O groups"}, {"frequency_cm-1": 741, "symmetry": "B1", "area_percent_of_strongest": "<1", "kinetic_energy_and_motion": "H 48%, O 45%; bends H₄B₅O₁₀ groups"}, {"frequency_cm-1": 742, "symmetry": "B2", "area_percent_of_strongest": "<1", "kinetic_energy_and_motion": "O 85%; bends H₄B₅O₁₀ groups"}, {"frequency_cm-1": 746, "symmetry": "B1", "area_percent_of_strongest": "<1", "kinetic_energy_and_motion": "H 50%, O 46%"}, {"frequency_cm-1": 752, "symmetry": "A1", "area_percent_of_strongest": "<1", "kinetic_energy_and_motion": "H 89%; turns H₂O groups"}, {"frequency_cm-1": 752, "symmetry": "B2", "area_percent_of_strongest": "<1", "kinetic_energy_and_motion": "H 77%; turns H₂O groups"}, {"frequency_cm-1": 754, "symmetry": "A2", "area_percent_of_strongest": "<1", "kinetic_energy_and_motion": "H 86%; turns H₂O groups"}, {"frequency_cm-1": 765, "symmetry": "A2", "area_percent_of_strongest": "<1", "kinetic_energy_and_motion": "O 91%; stretches B–O"}, {"frequency_cm-1": 768, "symmetry": "A1", "area_percent_of_strongest": 8, "kinetic_energy_and_motion": "O 91%; stretches B–O"}, {"frequency_cm-1": 785, "symmetry": "B1", "area_percent_of_strongest": "<1", "kinetic_energy_and_motion": "O 69%, B 20%; stretches B–O"}, {"frequency_cm-1": 794, "symmetry": "B2", "area_percent_of_strongest": 2, "kinetic_energy_and_motion": "O 72%, B 20%; stretches B–O"}, {"frequency_cm-1": 800, "symmetry": "A1", "area_percent_of_strongest": 2, "kinetic_energy_and_motion": "H 84%, O 15%; bends H₄B₅O₁₀ groups"}, {"frequency_cm-1": 803, "symmetry": "B2", "area_percent_of_strongest": "<1", "kinetic_energy_and_motion": "H 87%; bends H₄B₅O₁₀ groups"}, {"frequency_cm-1": 809, "symmetry": "B1", "area_percent_of_strongest": "<1", "kinetic_energy_and_motion": "H 71%, O 18%; bends H₄B₅O₁₀ groups"}, {"frequency_cm-1": 811, "symmetry": "A2", "area_percent_of_strongest": "<1", "kinetic_energy_and_motion": "H 80%, O 16%; bends H₄B₅O₁₀ groups"}, {"frequency_cm-1": 929, "symmetry": "A2", "area_percent_of_strongest": "<1", "kinetic_energy_and_motion": "O 60%, B 30%; stretches B–O"}, {"frequency_cm-1": 929, "symmetry": "A1", "area_percent_of_strongest": 10, "kinetic_energy_and_motion": "O 64%, B 27%; stretches B–O"}, {"frequency_cm-1": 935, "symmetry": "B2", "area_percent_of_strongest": 3, "kinetic_energy_and_motion": "B 53%, O 44%; stretches B–O"}, {"frequency_cm-1": 935, "symmetry": "B1", "area_percent_of_strongest": "<1", "kinetic_energy_and_motion": "B 53%, O 44%; stretches B–O"}, {"frequency_cm-1": 936, "symmetry": "A1", "area_percent_of_strongest": 6, "kinetic_energy_and_motion": "O 58%, B 37%; stretches B–O"}, {"frequency_cm-1": 939, "symmetry": "A2", "area_percent_of_strongest": "<1", "kinetic_energy_and_motion": "O 64%, B 31%; stretches B–O"}, {"frequency_cm-1": 1025, "symmetry": "B1", "area_percent_of_strongest": "<1", "kinetic_energy_and_motion": "O 38%, H 32%, B 30%; stretches B–O"}, {"frequency_cm-1": 1036, "symmetry": "A1", "area_percent_of_strongest": "<1", "kinetic_energy_and_motion": "O 74%, B 17%; stretches B–O"}, {"frequency_cm-1": 1036, "symmetry": "B2", "area_percent_of_strongest": "<1", "kinetic_energy_and_motion": "O 78%, B 18%; stretches B–O"}, {"frequency_cm-1": 1038, "symmetry": "A2", "area_percent_of_strongest": "<1", "kinetic_energy_and_motion": "O 77%, B 19%; stretches B–O"}, {"frequency_cm-1": 1041, "symmetry": "B1", "area_percent_of_strongest": "<1", "kinetic_energy_and_motion": "O 62%, B 33%; stretches B–O antisymmetrically"}, {"frequency_cm-1": 1044, "symmetry": "B2", "area_percent_of_strongest": "<1", "kinetic_energy_and_motion": "H 69%, B 21%; bends H₄B₅O₁₀ groups"}, {"frequency_cm-1": 1052, "symmetry": "A2", "area_percent_of_strongest": "<1", "kinetic_energy_and_motion": "H 87%; bends H₄B₅O₁₀ groups"}, {"frequency_cm-1": 1063, "symmetry": "A1", "area_percent_of_strongest": "<1", "kinetic_energy_and_motion": "H 85%; bends H₄B₅O₁₀ groups"}, {"frequency_cm-1": 1065, "symmetry": "B2", "area_percent_of_strongest": "<1", "kinetic_energy_and_motion": "H 42%, B 39%, O 19%"}, {"frequency_cm-1": 1076, "symmetry": "B1", "area_percent_of_strongest": "<1", "kinetic_energy_and_motion": "H 71%; bends H₄B₅O₁₀ groups"}, {"frequency_cm-1": 1134, "symmetry": "B1", "area_percent_of_strongest": "<1", "kinetic_energy_and_motion": "H 60%, O 27%; bends H₄B₅O₁₀ groups"}, {"frequency_cm-1": 1136, "symmetry": "A1", "area_percent_of_strongest": 1, "kinetic_energy_and_motion": "H 68%, O 26%; bends H₄B₅O₁₀ groups"}, {"frequency_cm-1": 1143, "symmetry": "A2", "area_percent_of_strongest": "<1", "kinetic_energy_and_motion": "H 68%, O 26%; bends H₄B₅O₁₀ groups"}, {"frequency_cm-1": 1143, "symmetry": "B2", "area_percent_of_strongest": "<1", "kinetic_energy_and_motion": "H 56%, O 28%, B 16%; bends H₄B₅O₁₀ groups"}, {"frequency_cm-1": 1290, "symmetry": "A1", "area_percent_of_strongest": 1, "kinetic_energy_and_motion": "H 36%, B 34%, O 31%; stretches B–O antisymmetrically"}, {"frequency_cm-1": 1292, "symmetry": "B2", "area_percent_of_strongest": "<1", "kinetic_energy_and_motion": "B 35%, H 34%, O 31%; stretches B–O antisymmetrically"}, {"frequency_cm-1": 1294, "symmetry": "B1", "area_percent_of_strongest": "<1", "kinetic_energy_and_motion": "H 39%, B 32%, O 28%; stretches B–O antisymmetrically"}, {"frequency_cm-1": 1300, "symmetry": "A2", "area_percent_of_strongest": "<1", "kinetic_energy_and_motion": "H 37%, B 33%, O 29%; stretches B–O antisymmetrically"}, {"frequency_cm-1": 1378, "symmetry": "A1", "area_percent_of_strongest": "<1", "kinetic_energy_and_motion": "B 55%, O 25%, H 20%; stretches B–O antisymmetrically"}, {"frequency_cm-1": 1378, "symmetry": "B2", "area_percent_of_strongest": "<1", "kinetic_energy_and_motion": "B 69%, O 27%; stretches B–O antisymmetrically"}, {"frequency_cm-1": 1382, "symmetry": "B1", "area_percent_of_strongest": "<1", "kinetic_energy_and_motion": "B 69%, O 21%; stretches B–O"}, {"frequency_cm-1": 1389, "symmetry": "A2", "area_percent_of_strongest": "<1", "kinetic_energy_and_motion": "B 72%, O 26%; stretches B–O antisymmetrically"}, {"frequency_cm-1": 1390, "symmetry": "B1", "area_percent_of_strongest": "<1", "kinetic_energy_and_motion": "B 48%, H 29%, O 23%; stretches B–O antisymmetrically"}, {"frequency_cm-1": 1390, "symmetry": "B2", "area_percent_of_strongest": "<1", "kinetic_energy_and_motion": "H 43%, B 43%"}, {"frequency_cm-1": 1392, "symmetry": "A1", "area_percent_of_strongest": 4, "kinetic_energy_and_motion": "B 58%, H 28%; stretches B–O"}, {"frequency_cm-1": 1403, "symmetry": "A2", "area_percent_of_strongest": "<1", "kinetic_energy_and_motion": "H 52%, B 36%"}, {"frequency_cm-1": 1434, "symmetry": "B1", "area_percent_of_strongest": "<1", "kinetic_energy_and_motion": "B 59%, H 27%; stretches B–O"}, {"frequency_cm-1": 1436, "symmetry": "A1", "area_percent_of_strongest": "<1", "kinetic_energy_and_motion": "B 61%, O 21%, H 18%; stretches B–O"}, {"frequency_cm-1": 1438, "symmetry": "B2", "area_percent_of_strongest": "<1", "kinetic_energy_and_motion": "B 59%, H 21%, O 20%; stretches B–O"}, {"frequency_cm-1": 1459, "symmetry": "A2", "area_percent_of_strongest": "<1", "kinetic_energy_and_motion": "B 63%, O 20%, H 17%; stretches B–O"}, {"frequency_cm-1": 1469, "symmetry": "B1", "area_percent_of_strongest": "<1", "kinetic_energy_and_motion": "B 72%, O 22%; stretches B–O antisymmetrically"}, {"frequency_cm-1": 1470, "symmetry": "B2", "area_percent_of_strongest": "<1", "kinetic_energy_and_motion": "B 72%, O 20%; stretches B–O antisymmetrically"}, {"frequency_cm-1": 1501, "symmetry": "A1", "area_percent_of_strongest": 3, "kinetic_energy_and_motion": "B 65%, O 26%; stretches B–O antisymmetrically"}, {"frequency_cm-1": 1545, "symmetry": "A2", "area_percent_of_strongest": "<1", "kinetic_energy_and_motion": "B 66%, O 27%; stretches B–O antisymmetrically"}, {"frequency_cm-1": 1652, "symmetry": "B2", "area_percent_of_strongest": "<1", "kinetic_energy_and_motion": "H 93%; bends H₂O groups"}, {"frequency_cm-1": 1655, "symmetry": "B1", "area_percent_of_strongest": "<1", "kinetic_energy_and_motion": "H 93%; bends H₂O groups"}, {"frequency_cm-1": 1662, "symmetry": "A1", "area_percent_of_strongest": "<1", "kinetic_energy_and_motion": "H 91%; bends H₂O groups"}, {"frequency_cm-1": 1663, "symmetry": "A2", "area_percent_of_strongest": "<1", "kinetic_energy_and_motion": "H 88%; bends H₂O groups"}, {"frequency_cm-1": 3042, "symmetry": "B1", "area_percent_of_strongest": 3, "kinetic_energy_and_motion": "H 93%; stretches O–H"}, {"frequency_cm-1": 3048, "symmetry": "A1", "area_percent_of_strongest": 100, "kinetic_energy_and_motion": "H 93%; stretches O–H"}, {"frequency_cm-1": 3082, "symmetry": "B2", "area_percent_of_strongest": "<1", "kinetic_energy_and_motion": "H 93%; stretches O–H"}, {"frequency_cm-1": 3088, "symmetry": "A2", "area_percent_of_strongest": 3, "kinetic_energy_and_motion": "H 93%; stretches O–H"}, {"frequency_cm-1": 3408, "symmetry": "B2", "area_percent_of_strongest": 32, "kinetic_energy_and_motion": "H 94%; stretches O–H"}, {"frequency_cm-1": 3409, "symmetry": "A1", "area_percent_of_strongest": 58, "kinetic_energy_and_motion": "H 94%; stretches O–H"}, {"frequency_cm-1": 3416, "symmetry": "B1", "area_percent_of_strongest": 3, "kinetic_energy_and_motion": "H 94%; stretches O–H"}, {"frequency_cm-1": 3417, "symmetry": "A2", "area_percent_of_strongest": 1, "kinetic_energy_and_motion": "H 94%; stretches O–H"}, {"frequency_cm-1": 3440, "symmetry": "A1", "area_percent_of_strongest": 17, "kinetic_energy_and_motion": "H 95%; stretches O–H"}, {"frequency_cm-1": 3440, "symmetry": "B1", "area_percent_of_strongest": 13, "kinetic_energy_and_motion": "H 95%; stretches O–H"}, {"frequency_cm-1": 3441, "symmetry": "B2", "area_percent_of_strongest": 8, "kinetic_energy_and_motion": "H 95%; stretches O–H"}, {"frequency_cm-1": 3449, "symmetry": "A2", "area_percent_of_strongest": 1, "kinetic_energy_and_motion": "H 95%; stretches O–H"}, {"frequency_cm-1": 3513, "symmetry": "B1", "area_percent_of_strongest": 5, "kinetic_energy_and_motion": "H 93%; stretches O–H"}, {"frequency_cm-1": 3513, "symmetry": "B2", "area_percent_of_strongest": 10, "kinetic_energy_and_motion": "H 93%; stretches O–H"}, {"frequency_cm-1": 3515, "symmetry": "A1", "area_percent_of_strongest": 30, "kinetic_energy_and_motion": "H 93%; stretches O–H"}, {"frequency_cm-1": 3517, "symmetry": "A2", "area_percent_of_strongest": 13, "kinetic_energy_and_motion": "H 93%; stretches O–H"}], "optical_modes_by_where_symmetry_allows_them": {"Raman": "38A2", "Raman and infrared": "37A1 + 39B1 + 39B2"}, "mean_electronic_permittivity": 2.14}, "ground_state": {"method": "r²SCAN+rVV10", "program": "dft", "energy_above_hull_meV_per_atom": 6, "magnetic_order": "none"}, "notes_on_the_results": {"notes": ["Its lines under 50 cm⁻¹ aren't counted among the strongest, in the shares or in the efficiencies. They lie close to the laser's own line, and their areas go nearly as the inverse square of an unsure frequency. As calculated, and in percent of the strongest line above 50 cm⁻¹, those areas are under 1 at 31, 1 at 44, 2 at 46 and under 1 at 50 cm⁻¹.", "In the vibration at 3048 cm⁻¹, with the largest move of an atom taken as 0.1 Å, the first-order changes of length include +0.01 to +0.11 Å for O–H (0.98 to 1.00 Å long, and changing most at 1.00).", "For the three strongest lines above 50 cm⁻¹, the sites with at least 15% of the kinetic energy are: H3 (90%) in the A1 line at 3048 cm⁻¹; H4 (89%) in the A1 line at 3409 cm⁻¹; O5 (32%) and O4 (29%) in the A1 line at 567 cm⁻¹. An element's sites are numbered in the structure's order.", "Polar modes are given at their transverse frequencies, with only the Raman area that is scattered within about 15 cm⁻¹ of those. Their longitudinal and oblique waves scatter at other frequencies, up to 3551 cm⁻¹, and are left out of the lines, the total and the shares."]}, "run_times": {"this_property": ["r²SCAN+rVV10 finite-difference Γ-point phonons with their ground state (52 atoms, 18 k-points): 7.3 min on 16 vCPUs (Intel Xeon).", "r²SCAN DFPT permittivity and Born charges with their ground state (52 atoms, 18 k-points, further k-points of its own for the field's response): 34 s on 16 vCPUs (Intel Xeon).", "r²SCAN DFPT Raman tensors and χ⁽²⁾ with their ground state (52 atoms, 18 k-points, further k-points of its own for the field's response): 2.3 min on 16 vCPUs (Intel Xeon).", "Together these used 2.7 vCPU-hours."]}}